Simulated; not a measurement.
{"series": "Mo(CH2CHCH2)3(CH2CHCH)* → Mo(CH2CHCH2)3* + CH2CHCH* on Mo(110)", "what_changes": "the layer that covers the face", "about": "These values are gathered from the members' own records, and the series may have further members that aren't given here. A pair of members is compared in the methods that have both. The methods disagree on it if two put it in opposite orders, each by more than any stated margin, and it's otherwise too close to tell if one is within that margin. Signs are counted likewise. A percentage is null where the mean size is within the margin. Agreement between methods doesn't show that they're right.", "quantities": [{"quantity": "the top above the reactants, in eV", "methods_and_checks": ["Plane-wave PAW DFT. rev-vdW-DF2 made the structures and vibrations, from starts that learned potentials proposed, and r²SCAN+rVV10, optB88-vdW and RPBE are single points on those structures. optB88-vdW is close kin to rev-vdW-DF2, so their agreement shows little. RPBE has no dispersion, so it binds large fragments too weakly, to the slab and to each other. A star marks what is adsorbed. Energies are electronic, with no zero-point energy unless they say so. PET-MAD ran with D3 dispersion. A covered cell keeps its whole layer, and no barrier to getting through that is counted. Against 15 barriers of small molecules on Ru, Rh, Ir and NiAl, derived from measurements (three are those of functionals that match molecular beams, one of them RPBE), the mean absolute error was 0.41 eV (46% of the mean size) in rev-vdW-DF2, 0.50 (55%) in r²SCAN+rVV10, 0.35 (39%) in optB88-vdW and 0.16 (18%) in RPBE. On average rev-vdW-DF2 put the 7 from the gas 0.56 eV (77%) too low, the 5 splittings on the surface 0.29 eV (31%) too low and the 3 recombinations 0.28 eV (22%) too high. In rev-vdW-DF2, 29 differences between them of over 0.2 eV (0.87 on average) were 58% off, and 86% had the right sign. So rev-vdW-DF2 missed our pass mark (0.2 eV and 25%, with differences under 50% off and 85% right in sign). RPBE met it. Trends between faces are barely tested. No measured case had a halogen, a precursor or a large ligand, or was on Mo or a silicide. That check is of clean faces. Among spectators only two values were checked, water's binding among O on Ru and CO's barrier to burning among O on Rh (with 0.44 of a layer, against the measured 0.5), and the mean absolute error was 0.18 eV (20% of the mean size) in rev-vdW-DF2, 0.33 (37%) in r²SCAN+rVV10, 0.18 (21%) in optB88-vdW and 0.27 (30%) in RPBE. These are too few for a pass."], "members": [{"member": "none", "note": "On the lowest proposed path DFT couldn't converge this step's saddle, so the barrier is only an estimate, which may be too high or too low.", "rev-vdW-DF2": 1.57, "r²SCAN+rVV10": 1.68, "optB88-vdW": 1.44, "RPBE": 1.12}, {"member": "O*, 16 in the cell, or 9.1 a nm²", "note": "Its own record lists doubts.", "rev-vdW-DF2": 0.52, "r²SCAN+rVV10": 0.5, "optB88-vdW": 0.54, "RPBE": 0.54}], "agreement": {"margin": 0.05, "all methods but RPBE": {"on_each_member's_sign": {"agree": 2, "disagree": 0}, "on_each_pair's_order": {"agree": 1, "disagree": 0}}, "all methods": {"on_each_member's_sign": {"agree": 2, "disagree": 0}, "on_each_pair's_order": {"agree": 1, "disagree": 0}}, "r²SCAN+rVV10 against rev-vdW-DF2": {"on_each_member's_sign": {"agree": 2, "disagree": 0}, "on_each_pair's_order": {"agree": 1, "disagree": 0}, "mean_difference": 0.045, "mean_absolute_difference_as_percent_of_the_mean_size": 6.2, "mean_absolute_difference_in_changes_between_members_as_percent_of_their_mean_size": 12.4}, "optB88-vdW against rev-vdW-DF2": {"on_each_member's_sign": {"agree": 2, "disagree": 0}, "on_each_pair's_order": {"agree": 1, "disagree": 0}, "mean_difference": -0.055, "mean_absolute_difference_as_percent_of_the_mean_size": 7.2, "mean_absolute_difference_in_changes_between_members_as_percent_of_their_mean_size": 14.3}, "RPBE against rev-vdW-DF2": {"on_each_member's_sign": {"agree": 2, "disagree": 0}, "on_each_pair's_order": {"agree": 1, "disagree": 0}, "mean_difference": -0.215, "mean_absolute_difference_as_percent_of_the_mean_size": 22.5, "mean_absolute_difference_in_changes_between_members_as_percent_of_their_mean_size": 44.8}}}]}